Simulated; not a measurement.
{"formula": "TlAtO3", "space_group": "R3m", "property": "band gap", "method": {"name": "HSE06, without phonons or spin–orbit coupling, but for the values that name the coupling", "program": "dft", "known_error": "In our tests on ten halides of Tl or Pb, HSE06 without spin–orbit coupling missed the measured gap by 0.3 eV on average, either way."}, "notes": ["The change that spin–orbit coupling makes to the gap is from HSE06 made self-consistent with it.", "In our tests on five halides of Tl or Pb, HSE06's gap with the coupling was 0.4 to 1.0 eV narrower than the measured one.", "Coordinates of k are in the reciprocal axes of the conventional cell.", "The remaining notes are on the crystal's structure and ground state.", "Nearly all the compounds of At from which the hull is built are copies of like elements' compounds, so a missing competing phase is likelier than usual.", "Spin–orbit coupling, left out unless a result names it, is strong in At. In our r²SCAN tests it raised four astatides' formation energies by 0.2 eV per At atom, lowered KAtF₄'s by as much, and narrowed the astatides' gaps by up to 0.9 eV."], "values": {"band_gap_eV": 2.46, "gap_type": "direct", "valence_top_at": "zone-boundary point k = (0, 0, 1.5)", "conduction_bottom_at": "zone-boundary point k = (0, 0, 1.5)", "least_direct_gap_eV": 2.46, "band_gap_with_spin_orbit_eV": 1.31, "least_direct_gap_with_spin_orbit_eV": 1.31}, "structure": {"cell": {"a": 6.25, "c": 7.759}, "sites": [["Tl", "3a", 0, 0, 0], ["At", "3a", 0, 0, 0.4988], ["O", "9b", 0.1777, 0.8223, 0.2949]], "relaxed_in": "r²SCAN", "starting_structure": "a guess, made by putting other elements into another crystal's structure, with its cell estimated from like compounds, by learned potentials and a fit to DFT's volumes"}, "ground_state": {"method": "r²SCAN", "program": "dft", "energy_above_hull_meV_per_atom": 10, "band_gap_eV": 2.01, "band_gap_with_spin_orbit_eV": 0.92, "magnetic_order": "none"}, "run_times": {"this_property": ["HSE06 single point with band energies, 2 runs (5 atoms): 15 s (54 k-points, bands at 2 k-points) and 26 s (108 k-points, bands at 3 k-points) on 16 vCPUs (Intel Xeon).", "HSE06+SOC single point with band energies (5 atoms, 54 k-points, bands at 2 k-points): 67 s on 16 vCPUs (Intel Xeon).", "Together these used 29 vCPU-minutes."]}}